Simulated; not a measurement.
{"formula": "Ga5O7(OH)", "space_group": "P6_3mc", "property": "elastic stiffness", "method": {"name": "r²SCAN, from the stresses under strains of about 1% with the atoms relaxed, at 0 K", "program": "dft", "known_error": "In our tests of r²SCAN on semiconductors and insulators without moments, the bulk modulus was typically 6% from the measured one (167 crystals), and the shear modulus 4%, mostly too high (57)."}, "notes": ["The constants are the independent ones, in Voigt's notation, with x along a and y in the plane of a and b.", "The first three moduli are a polycrystal's, as Hill's means of Reuss's and Voigt's bounds, and they give the sound speeds and the Debye temperature. The hydrostatic bulk modulus is a single crystal's, in the limit of zero pressure. The minimum conductivity is Cahill's estimate of what vibrations alone would carry in the same solid fully disordered, at high temperature, and isn't the crystal's.", "An elastically stable crystal can still have unstable vibrations.", "The remaining notes are on the crystal's structure and ground state.", "The gap in r²SCAN is typically 20 to 30% too narrow, by our tests."], "structure": {"cell": {"a": 5.824, "c": 9.063}, "sites": [["Ga", "2b", "1/3", "2/3", 0], ["Ga", "2b", "1/3", "2/3", 0.3829], ["Ga", "6c", 0.1661, 0.8339, 0.6795], ["O", "2a", 0, 0, 0.0579], ["O", "2b", "1/3", "2/3", 0.7912], ["O", "6c", 0.165, 0.835, 0.2826], ["O", "6c", 0.4849, 0.5151, 0.5433], ["H", "2a", 0, 0, 0.4502]], "relaxed_in": "r²SCAN", "starting_structure": "a calculated one from the Materials Cloud three-dimensional crystals database, as copied in the data set Massive Atomic Diversity"}, "values": {"bulk_modulus_GPa": 195, "shear_modulus_GPa": 81.8, "young_modulus_GPa": 215, "poisson_ratio": 0.32, "elastically_stable": true, "elastic_constants_GPa": {"C11": 362, "C12": 158, "C13": 107, "C33": 300, "C44": 55.4}, "density_g_per_cm3": 5.96, "hydrostatic_bulk_modulus_GPa": 193, "bulk_modulus_bounds_GPa": [193, 197], "shear_modulus_bounds_GPa": [77.5, 86.1], "universal_anisotropy_index": 0.57, "bulk_over_shear_modulus": 2.38, "young_moduli_along_x_y_z_GPa": [280, 280, 256], "linear_compressibilities_along_x_y_z_per_TPa": [1.45, 1.45, 2.3], "longitudinal_sound_speed_km_per_s": 7.14, "transverse_sound_speed_km_per_s": 3.71, "mean_sound_speed_km_per_s": 4.15, "debye_temperature_K": 583, "minimum_lattice_thermal_conductivity_W_per_m_K": 1.8}, "ground_state": {"method": "r²SCAN", "program": "dft", "energy_above_hull_meV_per_atom": 10, "magnetic_order": "none"}, "run_times": {"this_property": ["r²SCAN relaxation in a fixed cell for the elastic constants, 5 runs (28 atoms, 100 k-points): from 11 s (1 step) to 36 s (5 steps) on 16 vCPUs (AMD EPYC), summing to 2.0 min."]}}